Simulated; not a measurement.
{"formula": "Cu2SiSe2S", "space_group": "Cmc2_1", "property": "elastic stiffness", "method": {"name": "r²SCAN, from the stresses under strains of about 1% with the atoms relaxed, at 0 K", "program": "dft", "known_error": "In our tests of r²SCAN on semiconductors and insulators without moments, the bulk modulus was typically 6% from the measured one (167 crystals), and the shear modulus 4%, mostly too high (57)."}, "notes": ["The constants are the independent ones, in Voigt's notation, with x along a and y in the plane of a and b.", "The first three moduli are a polycrystal's, as Hill's means of Reuss's and Voigt's bounds, and they give the sound speeds and the Debye temperature. The hydrostatic bulk modulus is a single crystal's, in the limit of zero pressure. The minimum conductivity is Cahill's estimate of what vibrations alone would carry in the same solid fully disordered, at high temperature, and isn't the crystal's.", "An elastically stable crystal can still have unstable vibrations.", "The remaining notes are on the crystal's structure and ground state.", "r²SCAN puts Cu's and Ag's filled d levels too high, so such a compound's gap is typically 0.6 to 1.1 eV too narrow, and can close."], "caution": "The crystal's structure or ground state is in some doubt; see the notes after the results.", "structure": {"cell": {"a": 11.426, "b": 6.575, "c": 6.225}, "sites": [["Cu", "8b", 0.1508, 0.1731, 0], ["Si", "4a", 0, 0.3394, 0.4855], ["Se", "8b", 0.1636, 0.1768, 0.3826], ["S", "4a", 0, 0.3485, 0.8521]], "relaxed_in": "r²SCAN", "starting_structure": "a calculated one, made by putting other elements into a structure from the Materials Project or the Crystallography Open Database and relaxing it with the learned potential PET-OMat"}, "values": {"bulk_modulus_GPa": 76.8, "shear_modulus_GPa": 34.2, "young_modulus_GPa": 89.3, "poisson_ratio": 0.31, "elastically_stable": true, "elastic_constants_GPa": {"C11": 121, "C12": 58.3, "C13": 43.4, "C22": 125, "C23": 44.3, "C33": 154, "C44": 27.0, "C55": 30.2, "C66": 33.2}, "density_g_per_cm3": 4.9, "hydrostatic_bulk_modulus_GPa": 76.7, "bulk_modulus_bounds_GPa": [76.7, 77.0], "shear_modulus_bounds_GPa": [33.3, 35.1], "universal_anisotropy_index": 0.27, "bulk_over_shear_modulus": 2.25, "young_moduli_along_x_y_z_GPa": [90.2, 93.1, 133], "linear_compressibilities_along_x_y_z_per_TPa": [4.75, 4.41, 3.88], "longitudinal_sound_speed_km_per_s": 5.0, "transverse_sound_speed_km_per_s": 2.64, "mean_sound_speed_km_per_s": 2.95, "debye_temperature_K": 327, "minimum_lattice_thermal_conductivity_W_per_m_K": 0.79}, "ground_state": {"method": "r²SCAN", "program": "dft", "energy_above_hull_meV_per_atom": 32, "magnetic_order": "none"}, "notes_on_the_results": {"notes": ["The remaining notes are on the crystal's structure and ground state.", "Another structure of this formula, one from our own calculations in space group Cc, lies 22 meV per atom below the crystal."]}, "run_times": {"this_property": ["r²SCAN relaxation in a fixed cell for the elastic constants, 7 runs (12 atoms, 96 k-points): from 10 s (2 steps) to 27 s (5 steps) on 16 vCPUs (AMD EPYC), summing to 2.6 min."]}}